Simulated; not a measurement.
{"formula": "Zn2VN3", "space_group": "Cmc2_1", "property": "point defect", "of": {"defect": "N on Zn's site"}, "method": {"name": "r²SCAN supercell at one k-point, searched from several starting structures in PBEsol, relaxed in VASP, given its energies by single points in our DFT code, corrected for its size, and set against HSE06's band edges", "program": "VASP 6.6.1 for the supercells' structures, with our DFT code for their energies, our DFT code for the band edges and the permittivity, and pydefect 0.10.1 for the correction", "known_error": "This sort of defect wasn't checked systematically, but donors' levels deeper than 0.1 eV were 0.4 eV from measured ones on average, and anion vacancies' 0.6 eV; formation energies were 0.5 eV off for Schottky and Frenkel pairs, nearly all in halides, and a like calculation of neutral oxygen vacancies was 0.8 eV off. All those tests but the oxygen vacancies' had VASP's energies for the supercells, and not our DFT code's. The cells weren't relaxed again in our DFT code, which would usually change the energies only slightly. A capture's relaxation and emission peak are more sensitive to that."}, "notes": ["Charges from +3 to −1 were calculated, in a supercell of 72 atoms whose images lie 9.5 Å apart. There, at one mean-value k-point, away from Γ, VASP relaxed 18 defect structures with PBEsol, and then, with r²SCAN, the best at each charge that the defect held. A relaxation stops, often at its first step in the second functional, once it is predicted to gain under 4 meV more in the first or 8 meV in the second, and that gain is counted. One that runs out of steps may have up to 50 meV left. The size correction (after Kumagai and Oba) uses a static permittivity of 14.6 to 17.3 by axis.", "Only the nearest neighbours are listed, so longer bonds may be left out.", "The remaining notes are on the crystal's structure and ground state.", "The gap in r²SCAN is typically 20 to 30% too narrow, by our tests."], "caution": "Some of these results are doubtful; see the notes after them.", "values": {"host_band_gap_eV": 2.35, "stable_charges": null, "transition_levels": [{"charges": "+3/+1", "above_valence_band_eV": 0.82, "below_conduction_band_eV": 1.52}, {"charges": "+1/0", "above_valence_band_eV": null, "below_conduction_band_eV": null}, {"charges": "0/-1", "above_valence_band_eV": null, "below_conduction_band_eV": null}], "formation_energy_with_fermi_level_at_valence_band_top_eV": {"+3": 2.51, "+2": 3.36, "+1": 4.16, "0": 5.71, "-1": null}, "formation_energy_with_fermi_level_in_mid_gap_eV": 5.33, "growth_for_these_energies": {"chemical_potentials_from_elements_at_0_K_eV": {"N": -0.43, "Zn": 0.0}, "in_equilibrium_with": ["elemental Zn", "solid VN from the Materials Project"]}, "unpaired_electrons": {"+3": 0, "+1": 0, "0": 1, "-1": 0}, "capture_of_a_carrier": {"charge_before": 3, "captures": "electron", "zero_phonon_line_eV": 1.5, "relaxation_energy_eV": 0.29, "mean_phonon_energy_meV": 76, "huang_rhys_factor": null, "classical_barrier_to_nonradiative_capture_eV": null, "emission_peak_if_radiative_eV": 1.21, "emission_width_at_300_K_eV": 0.37}}, "structure": {"cell": {"a": 9.475, "b": 5.555, "c": 5.225}, "sites": [["Zn", "8b", 0.1665, 0.1642, 0], ["V", "4a", 0, 0.337, 0.4885], ["N", "4a", 0, 0.3548, 0.8453], ["N", "8b", 0.1524, 0.1803, 0.3869]], "relaxed_in": "r²SCAN", "starting_structure": "a calculated one from the Materials Project"}, "ground_state": {"method": "r²SCAN", "program": "our DFT code", "energy_above_hull_meV_per_atom": 0, "magnetic_order": "none"}, "notes_on_the_results": {"notes": ["Aligned by the mean electrostatic potential, HSE06's valence-band top lies 0.55 eV below r²SCAN's, and its conduction-band bottom 0.35 eV above r²SCAN's, whose gap is 1.44 eV with the supercell's settings. Unless it is said below, a deep level stays put while those edges move, so its depth changes by that edge's shift.", "The formation energies and levels are from single points in our DFT code with r²SCAN, at the same k-point, on the structures that VASP relaxed: the perfect cell's and the defect's at charges of +3, +2, +1, 0 and −1. The elements' energies are our DFT code's too, as the chemical potentials are. The structures, the spins, the orbitals that decide which states count and the relaxation that follows a capture are VASP's. So are r²SCAN's own gap and band edges above.", "The level (+3/+1) takes more than one electron at once, but there the charge +2 lies 0.03 eV higher, so near that a negative U isn't shown.", "At a charge of +3, it has 3 N at 1.33 to 1.38 Å, where Zn had 4 N at 2.01 to 2.06 Å (of which 1 N is now 2.81 Å away), and lies 0.5 Å off the site. At a charge of +1, it has 2 N at 1.29 to 1.35 Å, where Zn had 4 N at 2.01 to 2.06 Å (of which 2 N are now 2.76 to 3.30 Å away), and lies 1.2 Å off the site. At a charge of 0, with one unpaired electron and 62% of the atoms' spin on one N and two V, it has 2 N at 1.35 to 1.39 Å, where Zn had 4 N at 2.01 to 2.06 Å (of which 2 N are now 2.65 to 3.30 Å away), and lies 1.2 Å off the site. At a charge of −1, it has 2 N at 1.41 to 1.44 Å, where Zn had 4 N at 2.01 to 2.06 Å (of which 2 N are now 2.59 to 3.31 Å away), and lies 1.1 Å off the site.", "By these energies the crystal can't form from N₂ at 1000 K and 1 bar (−1.03 eV for N), so the growth that needs the least of that gas is taken, whether or not it is the best.", "At a charge of +3 the defect can capture an electron from the conduction-band bottom, which frees 1.50 eV. The atoms then move, and give 0.29 eV to phonons, so the emission peaks at 1.21 eV. Of that relaxation, 0.10 eV is the correction for the cell's size, mostly for the ions' polarisation beyond it. The motion and its forces are only those within the cell. By the forces that set off that motion, the phonons' mean energy is 76 meV. That makes the band 0.35 eV wide at half its height in the cold, and 0.37 eV at 300 K. The classical barrier to capture and the Huang–Rhys factor are too sensitive to the small forces that were left on the initial structure to be given. Any error in HSE06's gap passes into these energies. This capture is at the level (+3/+2), 0.85 eV above the valence-band top and 1.50 eV below the conduction-band bottom. That isn't among the levels above, since the state at a charge of +2 misses being stable by 0.03 eV where it comes nearest. In that state, with one unpaired electron and 36% of the atoms' spin on one N, it has 3 N at 1.39 to 1.41 Å, where Zn had 4 N at 2.01 to 2.06 Å (of which 1 N is now 2.78 Å away), and lies 0.5 Å off the site. Stiff modes rule the phonons' mean energy, so a Huang–Rhys factor made from it would be a lower bound. In our tests in GaN, this method's emission peaks were 0.15 to 0.9 eV too low.", "A separate search, for the crystal's doping limits, found this defect lower, with a formation energy at the valence-band top of 6.97 eV at a charge of −1 and 9.32 eV at −2 (for a charged state, that is VASP's energy plus the two codes' difference in this study). So which charges are stable isn't settled, nor is any level or energy that this undercuts.", "These numbers aren't settled, and are only for information. The charges that came out stable are +3, +1, 0 and −1. With the Fermi level at the valence-band top, the formation energy came out at 7.58 eV at a charge of −1. Counted from the valence-band top, the runs put the level (+1/0) at 1.56 eV and the level (0/−1) at 1.87 eV."]}, "run_times": {"this_property": ["Our DFT code, r²SCAN single point (12 atoms, 72 k-points): 14 s on 4 vCPUs (Intel Xeon).", "Our DFT code, HSE06 single point with band energies (12 atoms, 5×5×5 k-mesh, bands at 5 k-points): 86 s on 16 vCPUs (AMD EPYC).", "Our DFT code, r²SCAN single point with band energies (12 atoms, 126 k-points, bands at 4 k-points): 11 s on 4 vCPUs (Intel Xeon 6975P-C).", "Our DFT code, r²SCAN DFPT Γ-point phonons, permittivity and Born charges with their ground state (12 atoms, 5×5×5 k-mesh, further k-points of its own for the field's response): 2.1 min on 4 vCPUs (Intel Xeon 6975P-C).", "pydefect, finite-size charge corrections, 23 runs: 2 to 3 s each on 4 vCPUs, summing to 49 s.", "Our DFT code, r²SCAN single point, 6 runs (72 atoms, 1 k-point): from 16 s (charged cell) to 56 s (spin-polarised) on 4 vCPUs (Intel Xeon), summing to 3.2 min.", "Its runs, timed or not, include those on the perfect crystal, and any on an element, but not those behind its hull of competing phases."]}}